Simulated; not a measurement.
{"formula": "ZnTa2O6", "space_group": "C2/m", "property": "Seebeck coefficient against doping and temperature", "of": {"carriers": "holes"}, "method": {"name": "Boltzmann equation at a constant relaxation time, on HSE06's bands with spin–orbit coupling, as our own script fitted them to its levels and r²SCAN's", "program": "The DFT code and BoltzTraP2 26.3.1", "known_error": "In our only tests with gaps over 1 eV in r²SCAN, on three oxides and TiCoSb, whose gaps reach 2.2 eV, it fell short of all 14 measured coefficients, typically by a third."}, "notes": ["BoltzTraP2 interpolated the bands from 375 k-points that symmetry leaves distinct, and misses further points near the edges by about 1 meV.", "Each mass is that of one parabolic band with as many holes and the same conductivity or Seebeck coefficient.", "The values without an axis are for grains of all orientations side by side. In so low a symmetry the axes are the conductivity's principal ones, which are found anew at each doping and temperature.", "While one sign of carrier conducts, the coefficient depends on how the relaxation time changes with energy, and not on its length. The second set of values has scattering in proportion to the density of states, which in doped crystals missed measurements by more, nearly always falling short, and sometimes had the wrong sign.", "Doping only moves the Fermi level in the static crystal's bands, which is crude at 10²¹ per cm³. Phonon drag and polarons are left out, and whether the crystal can be so doped or so heated isn't calculated.", "The remaining notes are on the crystal's structure and ground state.", "In a wide-gap oxide of Ti, V, Nb, Ta, Mo or W, the gap in r²SCAN is typically 0 to 15% below the measured edge of absorption, by our tests."], "caution": "Some of these results are doubtful; see the notes after them.", "values": {"net_doping_per_cm3": [1e+18, 1e+19, 1e+20, 1e+21], "seebeck_coefficient_microvolt_per_K": {"300 K": [685, 487, 292, 115], "600 K": [764, 566, 368, 176], "900 K": [802, 604, 406, 209]}, "seebeck_coefficient_with_scattering_by_density_of_states_microvolt_per_K": {"300 K": [624, 427, 236, 81], "600 K": [716, 518, 321, 136], "900 K": [762, 564, 366, 173]}, "seebeck_coefficient_by_axis_microvolt_per_K": {"best conducting": {"300 K": [687, 489, 293, 115], "600 K": [761, 563, 365, 171], "900 K": [794, 595, 397, 199]}, "second": {"300 K": [685, 487, 291, 108], "600 K": [755, 557, 359, 165], "900 K": [795, 596, 398, 203]}, "third": {"300 K": [678, 480, 288, 130], "600 K": [789, 591, 394, 209], "900 K": [838, 640, 442, 248]}}, "conductivity_over_relaxation_time_1e18_per_ohm_m_s": {"300 K": [0.014, 0.14, 1.4, 13], "600 K": [0.012, 0.12, 1.2, 11], "900 K": [0.01, 0.1, 1.0, 9.5]}, "conductivity_over_relaxation_time_by_axis_1e18_per_ohm_m_s": {"best conducting": {"300 K": [0.025, 0.25, 2.5, 24], "600 K": [0.022, 0.22, 2.2, 20], "900 K": [0.018, 0.18, 1.8, 17]}, "second": {"300 K": [0.0098, 0.098, 0.98, 9.2], "600 K": [0.0083, 0.083, 0.82, 7.5], "900 K": [0.0067, 0.067, 0.67, 6.2]}, "third": {"300 K": [0.0059, 0.059, 0.58, 5.3], "600 K": [0.0056, 0.056, 0.56, 5.5], "900 K": [0.0055, 0.055, 0.55, 5.5]}}, "fermi_level_below_the_valence_band_top_eV": {"300 K": [-0.14, -0.08, -0.02, 0.07], "600 K": [-0.34, -0.22, -0.1, 0.04], "900 K": [-0.56, -0.38, -0.2, 0.0]}, "conductivity_mass_in_electron_masses": {"300 K": [2.1, 2.1, 2.1, 2.2], "600 K": [2.4, 2.4, 2.4, 2.5], "900 K": [2.8, 2.8, 2.8, 3.0]}, "seebeck_mass_in_electron_masses": {"300 K": [4.4, 4.4, 4.4, 4.3], "600 K": [4.1, 4.1, 4.1, 3.9], "900 K": [3.6, 3.6, 3.6, 3.5]}, "highest_power_factor_over_relaxation_time_1e10_W_per_m_K2_s": {"300 K": 18, "600 K": 35, "900 K": 42}, "doping_at_that_power_factor_per_cm3": {"300 K": 6e+20, "600 K": 1e+21, "900 K": 1e+21}, "seebeck_coefficient_at_that_power_factor_microvolt_per_K": {"300 K": 153, "600 K": 176, "900 K": 209}, "gap_of_these_bands_eV": 5.61}, "structure": {"cell": {"a": 9.814, "b": 3.78, "c": 6.5, "beta": 114.23}, "sites": [["Zn", "2a", 0, 0, 0], ["Ta", "4i", 0.1822, 0, 0.6461], ["O", "4i", 0.012, 0, 0.7088], ["O", "4i", 0.3035, 0, 0.431], ["O", "4i", 0.3444, 0, 0.9103]], "relaxed_in": "r²SCAN", "starting_structure": "a guess, made by putting other elements into a known structure and scaling its cell"}, "ground_state": {"method": "r²SCAN", "program": "dft", "energy_above_hull_meV_per_atom": 78, "magnetic_order": "none"}, "notes_on_the_results": {"notes": ["The bands are r²SCAN's, corrected by a fit to HSE06's own levels at 61 k-points. Near the edges the fit misses a point that is left out of it by about 2 meV, on average.", "The bands have a gap of 5.61 eV, against a gap of 4.41 eV in r²SCAN with spin–orbit coupling.", "Within 0.3 eV of their top, the valence bands have maxima at the zone-boundary point k = (0.5, 0.5, −0.5) (2 valleys) and at the zone-boundary point k = (1, 0, −0.5) (one valley, 0.03 eV lower). Here k is in the reciprocal axes of the conventional cell. Valleys with a barrier of under 15 meV between them count as one.", "The highest power factor is sought among the dopings of 10¹⁷ to 10²¹ per cm³ that give the coefficient the carriers' own sign, and leave the Fermi level within 0.5 eV of the gap. At 600 and 900 K it is still rising at one of those limits.", "The remaining notes are on the crystal's structure and ground state.", "The crystal lies 78 meV per atom above another structure of this formula, a measured one (COD 2002311) in space group Pbcn."]}, "run_times": {"this_property": ["r²SCAN+SOC single point with band energies, 5 runs (9 atoms, 100 k-points): from 9 s (bands at 13 k-points) to 27 s (bands at 109 k-points) on 16 vCPUs (Intel Xeon), summing to 81 s.", "Gaussian-process model of a hybrid's correction to the bands, 3 runs: 2 s each on 4 vCPUs (AMD EPYC), summing to 6 s.", "HSE06+SOC single point with band energies, 2 runs (9 atoms, 36 k-points, light settings): 50 s (bands at 20 k-points) and 56 s (bands at 28 k-points) on 16 vCPUs (Intel Xeon).", "BoltzTraP2, band interpolation and Boltzmann transport (9 atoms, 9 bands, 375 irreducible k-points): 6 s on 4 vCPUs (AMD EPYC).", "BoltzTraP2, band interpolation and search for valleys (9 atoms, 9 bands, 375 irreducible k-points): 3 s on 4 vCPUs (AMD EPYC).", "Together these used 51 vCPU-minutes."]}}